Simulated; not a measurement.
{"formula": "Mg(O2)F2", "space_group": "C2/m", "property": "magnetic ground state among collinear orders", "method": {"name": "r²SCAN+rVV10", "program": "dft", "known_error": "On insulators without a U in our tests, it told rightly whether a magnet has a net moment or is an antiferromagnet in 124 of 135, missed measured ordered moments by 0.4 μB on average, and gave an order to 9 of 22 that really have none. Its competing phases and elements may have used any of our builds. Put on one zero, their energies agreed within 0.13 meV per atom in nine of ten, but about one magnetic run in fifty ended in another state."}, "notes": ["The moments are spins alone, and a site's is that within a sphere whose radius is about 0.4 of its atom's shortest bond.", "Where the moments lie on non-metals, the gap in r²SCAN+rVV10 can be far narrower than a hybrid functional's."], "caution": "Some of these results are doubtful; see the notes after them.", "structure": {"cell": {"a": 5.302, "b": 3.046, "c": 8.068, "beta": 89.94}, "sites": [["Mg", "2a", 0, 0, 0], ["O", "4i", 0.0152, 0, 0.4261], ["F", "4i", 0.333, 0, 0.1157]], "relaxed_in": "r²SCAN+rVV10", "starting_structure": "a calculated one from the Alexandria database"}, "values": {"magnetic_order": "antiferromagnetic", "kind_of_order_is_decided_in_this_method": true, "net_moment_μB_per_formula_unit": 0.0, "site_moments_μB": {"O": [0.56, -0.56]}, "list_of_orders": [{"order": "spins opposed in half of the O–O pairs at 2.91 Å, 2/3 at 3.08 Å, none at 5.00 Å and none at 6.79 Å", "energy_meV_per_magnetic_atom": -13.1}, {"order": "the ground state's order (spins opposed in half of the O–O pairs at 2.91 Å, 2/3 at 3.08 Å, all at 5.00 Å and none at 6.79 Å)", "energy_meV_per_magnetic_atom": -13.1}, {"order": "spins opposed in half of the O–O pairs at 2.91 Å, 2/3 at 3.08 Å, all at 5.00 Å and all at 6.79 Å", "energy_meV_per_magnetic_atom": -13.1}, {"order": "parallel spins", "energy_meV_per_magnetic_atom": 0}]}, "ground_state": {"method": "r²SCAN+rVV10", "program": "dft", "energy_above_hull_meV_per_atom": 81}, "notes_on_the_results": {"notes": ["By their coarse meshes of k-points, the list's energies can be several meV off.", "Spins are parallel out to 1.20 Å, and opposed in 2/3 of the O–O pairs at 3.05 Å and in half at 3.15 Å. The spins form alternating (110) layers, 2.6 Å apart.", "This is the lowest state found from nine collinear starts. The list's distances and energies, per O, are from rougher runs with fewer k-points, on the structure relaxed from parallel spins. With the two compared states relaxed and with the full k-points, this state lies 21 meV per O below parallel spins. The list leaves out further states, from 0.0 up.", "In its magnetic order, a distortion strains the crystal by up to 0.8% and shifts atoms by up to 0.04 Å, which is averaged out in the structure that is given."]}}